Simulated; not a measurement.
{"formula": "Ca3Ga2Si3O12", "space_group": "Ia-3d", "property": "band gap", "method": {"name": "HSE06, without phonons or spin–orbit coupling, but for the values that name the coupling", "program": "dft"}, "values": {"band_gap_eV": 6.44, "gap_type": "direct", "valence_top_at": "Γ", "conduction_bottom_at": "Γ", "least_direct_gap_eV": 6.44, "band_gap_with_spin_orbit_eV": 6.44}, "structure": {"cell": {"a": 11.982}, "sites": [["Ca", "24c", 0.125, 0, 0.25], ["Ga", "16a", 0, 0, 0], ["Si", "24d", 0.375, 0, 0.25], ["O", "96h", 0.0388, 0.0477, 0.6542]], "relaxed_in": "r²SCAN", "starting_structure": "a calculated one from the Materials Project"}, "ground_state": {"method": "r²SCAN", "program": "dft", "energy_above_hull_meV_per_atom": 0, "band_gap_eV": 5.29, "magnetic_order": "none"}, "notes_on_the_results": {"notes": ["Spin–orbit coupling doesn't change the gap in r²SCAN on this structure, and so is taken not to change HSE06's."], "on_the_method": {"known_error": "In our tests on 19 crystals other than halides to which it gave over 6 eV, HSE06 missed the measured gap, mostly an edge of absorption, by 0.65 eV on average, and was usually too narrow."}}, "run_times": {"this_property": ["HSE06 single point with band energies (80 atoms, 2×2×2 k-mesh, bands at 1 k-point): 51 s on 32 vCPUs (AMD EPYC).", "r²SCAN+SOC single point with band energies (80 atoms, 3×3×3 k-mesh, with a search for the band edges over many further k-points): 66 s on 16 vCPUs (AMD EPYC).", "Together these used 45 vCPU-minutes.", "Of these, the runs added for a study of the band edges with spin–orbit coupling (methods run: r²SCAN+SOC) used 18 vCPU-minutes.", "A calculation may also rest on runs that weren't added for it."]}}